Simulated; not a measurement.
{"formula": "Cu2AlBSe4", "space_group": "I-4", "property": "electronic permittivity and Born charges", "method": {"name": "HSE06 perturbation theory, with the ions held, on the structure from r²SCAN", "program": "dft", "known_error": "In our tests of HSE06 on 19 crystals without moments, the electronic permittivity was typically 2% from the measured one, and at worst 35% too low."}, "notes": ["Those differ slightly, which adds to the error of any difference between the runs, and can by itself fail a check.", "The indices and the reflectance, at normal incidence, hold well below the gap and above the vibrations, and the polarisability is by Clausius and Mossotti's relation. A single permittivity is a mean over directions, and the single index and the reflectance follow from the mean electronic permittivity. The principal indices are listed lowest first, and the birefringence is their spread.", "Tensors have x along a and y in the plane of a and b, and a Born tensor is that of the atom at its site's listed position, with a row for each direction of the field. An element's sites are numbered in the structure's order.", "The structure's stability wasn't tested in HSE06.", "The remaining notes are on the crystal's structure and ground state.", "r²SCAN puts Cu's and Ag's filled d levels too high, so such a compound's gap is typically 0.6 to 1.1 eV too narrow, and can close."], "caution": "Some of these results are doubtful; see the notes after them.", "structure": {"cell": {"a": 5.424, "c": 10.442}, "sites": [["Cu", "2a", 0, 0, 0], ["Cu", "2c", 0, 0.5, 0.25], ["Al", "2b", 0, 0, 0.5], ["B", "2d", 0, 0.5, 0.75], ["Se", "8g", 0.222, 0.2754, 0.8645]], "relaxed_in": "r²SCAN", "starting_structure": "a calculated one from the Open Quantum Materials Database"}, "values": {"electronic_permittivity": 7.02, "refractive_index": 2.65, "principal_refractive_indices": [2.645, 2.653, 2.653], "birefringence": 0.008, "reflectance_below_the_gap": 0.204, "electronic_polarisability_Å3_per_formula_unit": 24.5, "electronic_permittivity_tensor": [[7.04, 0, 0], [0, 7.04, 0], [0, 0, 7.0]], "born_charges_e": [{"site": "Cu1", "mean": 0.77, "tensor": [[0.75, 0.11, 0], [-0.11, 0.75, 0], [0, 0, 0.82]]}, {"site": "Cu2", "mean": 0.83, "tensor": [[0.98, -0.04, 0], [0.04, 0.98, 0], [0, 0, 0.52]]}, {"site": "Al", "mean": 2.59, "tensor": [[2.46, 0.19, 0], [-0.19, 2.46, 0], [0, 0, 2.84]]}, {"site": "B", "mean": 1.71, "tensor": [[1.7, -0.11, 0], [0.11, 1.7, 0], [0, 0, 1.74]]}, {"site": "Se", "mean": -1.48, "tensor": [[-1.62, 0.06, -0.55], [0.13, -1.33, 0.1], [-0.5, 0.02, -1.48]]}]}, "ground_state": {"method": "r²SCAN", "program": "dft", "energy_above_hull_meV_per_atom": 35, "magnetic_order": "none"}, "notes_on_the_results": {"notes": ["The field's k-mesh was a little too coarse. So HSE06's response is corrected by two thirds of the change that r²SCAN shows from that mesh to a converged one, since HSE06's electronic permittivity changed by about that share in our tests. Uncorrected, the mean electronic permittivity is 6.95."]}, "run_times": {"this_property": ["HSE06 single point (8 atoms, 32 k-points): 13 s on 16 vCPUs (AMD EPYC).", "HSE06 DFPT permittivity and Born charges with their ground state (8 atoms, 32 k-points): 3.5 min on 16 vCPUs (AMD EPYC).", "HSE06 DFPT permittivity and Born charges with their ground state (8 atoms, 128 k-points): 14 min on 32 vCPUs (AMD EPYC).", "r²SCAN DFPT permittivity and Born charges with their ground state (8 atoms, 32 k-points): 77 s on 4 vCPUs (AMD EPYC).", "r²SCAN DFPT permittivity and Born charges with their ground state (8 atoms, 128 k-points): 69 s on 16 vCPUs (AMD EPYC).", "r²SCAN DFPT permittivity and Born charges with their ground state (8 atoms, 5×5×5 k-mesh, further k-points of its own for the field's response): 18 s on 16 vCPUs (AMD EPYC).", "Together these used 9.0 vCPU-hours."]}}